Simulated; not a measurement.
{"series": "A film of a tetragonal (P4mm) perovskite-type crystal (001), 17 cation planes thick, ending in AO, at −1% strain, between Pt(001) electrodes", "what_changes": "the film", "about": "These values are gathered from the members' own records, and the series may have further members that aren't given here. A pair of members is compared in the methods that have both. The methods disagree on it if two put it in opposite orders, each by more than any stated margin, and it's otherwise too close to tell if one is within that margin. Signs are counted likewise. A percentage is null where the mean size is within the margin. Agreement between methods doesn't show that they're right.", "quantities": [{"quantity": "the electron barrier at the top electrode, with the polarisation pointing towards it, with HSE06's band edges, in eV", "methods_and_checks": ["Each is a shorted, periodic stack at 0 K, relaxed in r²SCAN+rVV10 in VASP from one domain, with interfaces that the learned potential PET-MAD proposed. The other methods are single points on that structure. The electrodes are strained onto the film, by amounts and in cells that can differ between members. An alloy is one ordered arrangement. A stack with an electrode of pure Fe, Co or Ni has collinear spin, and any other has no spin, even if it's magnetic. A barrier is the distance from the Fermi level to the film's band edge, extrapolated to its outermost cations along the straight line of the electrostatic potential at its middle's atoms, whose slope is the field. In a polar (001) fluorite that line is fitted with a tail from each face, which falls to 31% a plane, so its field is the one that the middle would have without the faces' distortions. The values with HSE06's edges are r²SCAN+rVV10's, moved by HSE06's shift of the edge in the film's bulk, so for one bulk their changes are r²SCAN+rVV10's own. These ideal interfaces miss our marks against measured ones, which are rough, oxidised and full of defects. Our 52 barriers with HSE06's edges are a mean of 0.6 eV (28%) off, counting three that we couldn't calculate as wholly wrong, and their changes between electrodes 0.47 eV (94%), with 71% of signs right. In GaN the Fermi level always came out too near the valence band, by up to 1.2 eV. In our own tests, HSE06 in the whole stack differed from its edges alone by a mean of 0.15 eV, and by up to 0.7 (25%). An electrode twice as thick moved two stacks' barriers by up to 0.07 eV (3%), and Quantum ESPRESSO matched VASP's PBEsol barriers to a mean of 0.01 eV (under 1%). Faces of nearly the same energy can have very different barriers, and the search can miss a lower one. Between HfO₂, Hf₀.₅Zr₀.₅O₂ and ZrO₂ on one electrode, beyond the usual shift between those films, 30% of the barriers differed by over 0.25 eV (14% of their mean), and the worst by 2.5 eV, which can reverse the change on switching. So such a difference may come from the face that was found, and not from the film or electrode."], "members": [{"member": "BaTiO₃", "note": "Its cell has 15 Å², with an electrode strained by up to 0%.", "HSE06's edges on r²SCAN+rVV10's line-up": 1.36}, {"member": "PbTiO₃", "note": "Its cell has 15 Å², with an electrode strained by up to 2%.", "HSE06's edges on r²SCAN+rVV10's line-up": 1.51}]}, {"quantity": "the electron barrier at the top electrode, with the polarisation pointing towards it, in eV", "methods_and_checks": ["Each is a shorted, periodic stack at 0 K, relaxed in r²SCAN+rVV10 in VASP from one domain, with interfaces that the learned potential PET-MAD proposed. The other methods are single points on that structure. The electrodes are strained onto the film, by amounts and in cells that can differ between members. An alloy is one ordered arrangement. A stack with an electrode of pure Fe, Co or Ni has collinear spin, and any other has no spin, even if it's magnetic. A barrier is the distance from the Fermi level to the film's band edge, extrapolated to its outermost cations along the straight line of the electrostatic potential at its middle's atoms, whose slope is the field. In a polar (001) fluorite that line is fitted with a tail from each face, which falls to 31% a plane, so its field is the one that the middle would have without the faces' distortions. These ideal interfaces miss our marks against measured ones, which are rough, oxidised and full of defects. Our 52 barriers with HSE06's edges are a mean of 0.6 eV (28%) off, counting three that we couldn't calculate as wholly wrong, and their changes between electrodes 0.47 eV (94%), with 71% of signs right. In GaN the Fermi level always came out too near the valence band, by up to 1.2 eV. In our own tests, HSE06 in the whole stack differed from its edges alone by a mean of 0.15 eV, and by up to 0.7 (25%). An electrode twice as thick moved two stacks' barriers by up to 0.07 eV (3%), and Quantum ESPRESSO matched VASP's PBEsol barriers to a mean of 0.01 eV (under 1%). Faces of nearly the same energy can have very different barriers, and the search can miss a lower one. Between HfO₂, Hf₀.₅Zr₀.₅O₂ and ZrO₂ on one electrode, beyond the usual shift between those films, 30% of the barriers differed by over 0.25 eV (14% of their mean), and the worst by 2.5 eV, which can reverse the change on switching. So such a difference may come from the face that was found, and not from the film or electrode."], "members": [{"member": "BaTiO₃", "note": "Its cell has 15 Å², with an electrode strained by up to 0%.", "r²SCAN+rVV10": 0.96, "PBEsol": 0.79, "LDA": 0.69, "RPBE": 0.81, "TASK": 1.16}, {"member": "PbTiO₃", "note": "Its cell has 15 Å², with an electrode strained by up to 2%.", "r²SCAN+rVV10": 0.97, "PBEsol": 0.79, "LDA": 0.71, "RPBE": 0.8, "TASK": 1.15}], "agreement": {"margin": 0.05, "all methods": {"on_each_member's_sign": {"agree": 2, "disagree": 0}, "on_each_pair's_order": {"agree": 0, "disagree": 0, "too_close_to_tell": 1}}, "PBEsol against r²SCAN+rVV10": {"on_each_member's_sign": {"agree": 2, "disagree": 0}, "on_each_pair's_order": {"agree": 0, "disagree": 0, "too_close_to_tell": 1}, "mean_difference": -0.175, "mean_absolute_difference_as_percent_of_the_mean_size": 18.1, "mean_absolute_difference_in_changes_between_members_as_percent_of_their_mean_size": null}, "LDA against r²SCAN+rVV10": {"on_each_member's_sign": {"agree": 2, "disagree": 0}, "on_each_pair's_order": {"agree": 0, "disagree": 0, "too_close_to_tell": 1}, "mean_difference": -0.265, "mean_absolute_difference_as_percent_of_the_mean_size": 27.5, "mean_absolute_difference_in_changes_between_members_as_percent_of_their_mean_size": null}, "RPBE against r²SCAN+rVV10": {"on_each_member's_sign": {"agree": 2, "disagree": 0}, "on_each_pair's_order": {"agree": 0, "disagree": 0, "too_close_to_tell": 1}, "mean_difference": -0.16, "mean_absolute_difference_as_percent_of_the_mean_size": 16.6, "mean_absolute_difference_in_changes_between_members_as_percent_of_their_mean_size": null}, "TASK against r²SCAN+rVV10": {"on_each_member's_sign": {"agree": 2, "disagree": 0}, "on_each_pair's_order": {"agree": 0, "disagree": 0, "too_close_to_tell": 1}, "mean_difference": 0.19, "mean_absolute_difference_as_percent_of_the_mean_size": 19.7, "mean_absolute_difference_in_changes_between_members_as_percent_of_their_mean_size": null}}}, {"quantity": "the electron barrier at the top electrode, with the polarisation pointing away from it, with HSE06's band edges, in eV", "methods_and_checks": ["Each is a shorted, periodic stack at 0 K, relaxed in r²SCAN+rVV10 in VASP from one domain, with interfaces that the learned potential PET-MAD proposed. The other methods are single points on that structure. The electrodes are strained onto the film, by amounts and in cells that can differ between members. An alloy is one ordered arrangement. A stack with an electrode of pure Fe, Co or Ni has collinear spin, and any other has no spin, even if it's magnetic. A barrier is the distance from the Fermi level to the film's band edge, extrapolated to its outermost cations along the straight line of the electrostatic potential at its middle's atoms, whose slope is the field. In a polar (001) fluorite that line is fitted with a tail from each face, which falls to 31% a plane, so its field is the one that the middle would have without the faces' distortions. The values with HSE06's edges are r²SCAN+rVV10's, moved by HSE06's shift of the edge in the film's bulk, so for one bulk their changes are r²SCAN+rVV10's own. These ideal interfaces miss our marks against measured ones, which are rough, oxidised and full of defects. Our 52 barriers with HSE06's edges are a mean of 0.6 eV (28%) off, counting three that we couldn't calculate as wholly wrong, and their changes between electrodes 0.47 eV (94%), with 71% of signs right. In GaN the Fermi level always came out too near the valence band, by up to 1.2 eV. In our own tests, HSE06 in the whole stack differed from its edges alone by a mean of 0.15 eV, and by up to 0.7 (25%). An electrode twice as thick moved two stacks' barriers by up to 0.07 eV (3%), and Quantum ESPRESSO matched VASP's PBEsol barriers to a mean of 0.01 eV (under 1%). Faces of nearly the same energy can have very different barriers, and the search can miss a lower one. Between HfO₂, Hf₀.₅Zr₀.₅O₂ and ZrO₂ on one electrode, beyond the usual shift between those films, 30% of the barriers differed by over 0.25 eV (14% of their mean), and the worst by 2.5 eV, which can reverse the change on switching. So such a difference may come from the face that was found, and not from the film or electrode."], "members": [{"member": "BaTiO₃", "note": "Its cell has 15 Å², with an electrode strained by up to 0%.", "HSE06's edges on r²SCAN+rVV10's line-up": 0.9}, {"member": "PbTiO₃", "note": "Its cell has 15 Å², with an electrode strained by up to 2%.", "HSE06's edges on r²SCAN+rVV10's line-up": 1.93}]}, {"quantity": "the electron barrier at the top electrode, with the polarisation pointing away from it, in eV", "methods_and_checks": ["Each is a shorted, periodic stack at 0 K, relaxed in r²SCAN+rVV10 in VASP from one domain, with interfaces that the learned potential PET-MAD proposed. The other methods are single points on that structure. The electrodes are strained onto the film, by amounts and in cells that can differ between members. An alloy is one ordered arrangement. A stack with an electrode of pure Fe, Co or Ni has collinear spin, and any other has no spin, even if it's magnetic. A barrier is the distance from the Fermi level to the film's band edge, extrapolated to its outermost cations along the straight line of the electrostatic potential at its middle's atoms, whose slope is the field. In a polar (001) fluorite that line is fitted with a tail from each face, which falls to 31% a plane, so its field is the one that the middle would have without the faces' distortions. These ideal interfaces miss our marks against measured ones, which are rough, oxidised and full of defects. Our 52 barriers with HSE06's edges are a mean of 0.6 eV (28%) off, counting three that we couldn't calculate as wholly wrong, and their changes between electrodes 0.47 eV (94%), with 71% of signs right. In GaN the Fermi level always came out too near the valence band, by up to 1.2 eV. In our own tests, HSE06 in the whole stack differed from its edges alone by a mean of 0.15 eV, and by up to 0.7 (25%). An electrode twice as thick moved two stacks' barriers by up to 0.07 eV (3%), and Quantum ESPRESSO matched VASP's PBEsol barriers to a mean of 0.01 eV (under 1%). Faces of nearly the same energy can have very different barriers, and the search can miss a lower one. Between HfO₂, Hf₀.₅Zr₀.₅O₂ and ZrO₂ on one electrode, beyond the usual shift between those films, 30% of the barriers differed by over 0.25 eV (14% of their mean), and the worst by 2.5 eV, which can reverse the change on switching. So such a difference may come from the face that was found, and not from the film or electrode."], "members": [{"member": "BaTiO₃", "note": "Its cell has 15 Å², with an electrode strained by up to 0%.", "r²SCAN+rVV10": 0.5, "PBEsol": 0.37, "LDA": 0.32, "RPBE": 0.4, "TASK": 0.65}, {"member": "PbTiO₃", "note": "Its cell has 15 Å², with an electrode strained by up to 2%.", "r²SCAN+rVV10": 1.4, "PBEsol": 1.17, "LDA": 1.12, "RPBE": 1.22, "TASK": 1.71}], "agreement": {"margin": 0.05, "all methods": {"on_each_member's_sign": {"agree": 2, "disagree": 0}, "on_each_pair's_order": {"agree": 1, "disagree": 0}}, "PBEsol against r²SCAN+rVV10": {"on_each_member's_sign": {"agree": 2, "disagree": 0}, "on_each_pair's_order": {"agree": 1, "disagree": 0}, "mean_difference": -0.18, "mean_absolute_difference_as_percent_of_the_mean_size": 18.9, "mean_absolute_difference_in_changes_between_members_as_percent_of_their_mean_size": 11.1}, "LDA against r²SCAN+rVV10": {"on_each_member's_sign": {"agree": 2, "disagree": 0}, "on_each_pair's_order": {"agree": 1, "disagree": 0}, "mean_difference": -0.23, "mean_absolute_difference_as_percent_of_the_mean_size": 24.2, "mean_absolute_difference_in_changes_between_members_as_percent_of_their_mean_size": 11.1}, "RPBE against r²SCAN+rVV10": {"on_each_member's_sign": {"agree": 2, "disagree": 0}, "on_each_pair's_order": {"agree": 1, "disagree": 0}, "mean_difference": -0.14, "mean_absolute_difference_as_percent_of_the_mean_size": 14.7, "mean_absolute_difference_in_changes_between_members_as_percent_of_their_mean_size": 8.9}, "TASK against r²SCAN+rVV10": {"on_each_member's_sign": {"agree": 2, "disagree": 0}, "on_each_pair's_order": {"agree": 1, "disagree": 0}, "mean_difference": 0.23, "mean_absolute_difference_as_percent_of_the_mean_size": 24.2, "mean_absolute_difference_in_changes_between_members_as_percent_of_their_mean_size": 17.8}}}, {"quantity": "the upward polarisation in the film's middle, as a share of the bulk's at the same strain, after relaxing from the upward state", "methods_and_checks": ["Each is a shorted, periodic stack at 0 K, relaxed in r²SCAN+rVV10 in VASP from one domain, with interfaces that the learned potential PET-MAD proposed. The other methods are single points on that structure. The electrodes are strained onto the film, by amounts and in cells that can differ between members. An alloy is one ordered arrangement. A stack with an electrode of pure Fe, Co or Ni has collinear spin, and any other has no spin, even if it's magnetic. The barriers' changes on switching also miss our mark. Eight are a mean of 0.7 eV (130%) from measured ones, which is worse than guessing no change. SrRuO₃'s screening length on BaTiO₃ is 2.1 and 3.4 times two measured ones. An electrode twice as thick moved two stacks' changes by 0.05 eV (14 and 10%). Faces of nearly the same energy can have very different barriers, and the search can miss a lower one. Between HfO₂, Hf₀.₅Zr₀.₅O₂ and ZrO₂ on one electrode, beyond the usual shift between those films, 30% of the barriers differed by over 0.25 eV (14% of their mean), and the worst by 2.5 eV, which can reverse the change on switching. So such a difference may come from the face that was found, and not from the film or electrode."], "members": [{"member": "BaTiO₃", "note": "Its cell has 15 Å², with an electrode strained by up to 0%.", "r²SCAN+rVV10": 1.09}, {"member": "PbTiO₃", "note": "Its cell has 15 Å², with an electrode strained by up to 2%.", "r²SCAN+rVV10": 0.96}]}, {"quantity": "the top electrode's electron barrier with the polarisation pointing away from it, less that with it pointing towards it, in eV", "methods_and_checks": ["Each is a shorted, periodic stack at 0 K, relaxed in r²SCAN+rVV10 in VASP from one domain, with interfaces that the learned potential PET-MAD proposed. The other methods are single points on that structure. The electrodes are strained onto the film, by amounts and in cells that can differ between members. An alloy is one ordered arrangement. A stack with an electrode of pure Fe, Co or Ni has collinear spin, and any other has no spin, even if it's magnetic. A barrier is the distance from the Fermi level to the film's band edge, extrapolated to its outermost cations along the straight line of the electrostatic potential at its middle's atoms, whose slope is the field. In a polar (001) fluorite that line is fitted with a tail from each face, which falls to 31% a plane, so its field is the one that the middle would have without the faces' distortions. A cubic electrode on a perovskite starts from one registry in both polarities, and otherwise each polarity has its own lowest interfaces. A change in their bonding can outweigh the imperfect screening, and reverse the sign. The barriers' changes on switching also miss our mark. Eight are a mean of 0.7 eV (130%) from measured ones, which is worse than guessing no change. SrRuO₃'s screening length on BaTiO₃ is 2.1 and 3.4 times two measured ones. An electrode twice as thick moved two stacks' changes by 0.05 eV (14 and 10%). Faces of nearly the same energy can have very different barriers, and the search can miss a lower one. Between HfO₂, Hf₀.₅Zr₀.₅O₂ and ZrO₂ on one electrode, beyond the usual shift between those films, 30% of the barriers differed by over 0.25 eV (14% of their mean), and the worst by 2.5 eV, which can reverse the change on switching. So such a difference may come from the face that was found, and not from the film or electrode."], "members": [{"member": "BaTiO₃", "note": "Its cell has 15 Å², with an electrode strained by up to 0%.", "r²SCAN+rVV10": -0.46, "PBEsol": -0.42, "LDA": -0.38, "RPBE": -0.41, "TASK": -0.5}, {"member": "PbTiO₃", "note": "Its cell has 15 Å², with an electrode strained by up to 2%.", "r²SCAN+rVV10": 0.43, "PBEsol": 0.38, "LDA": 0.41, "RPBE": 0.42, "TASK": 0.56}], "agreement": {"margin": 0.05, "all methods": {"on_each_member's_sign": {"agree": 2, "disagree": 0}, "on_each_pair's_order": {"agree": 1, "disagree": 0}}, "PBEsol against r²SCAN+rVV10": {"on_each_member's_sign": {"agree": 2, "disagree": 0}, "on_each_pair's_order": {"agree": 1, "disagree": 0}, "mean_difference": -0.005, "mean_absolute_difference_as_percent_of_the_mean_size": 10.1, "mean_absolute_difference_in_changes_between_members_as_percent_of_their_mean_size": 10.1}, "LDA against r²SCAN+rVV10": {"on_each_member's_sign": {"agree": 2, "disagree": 0}, "on_each_pair's_order": {"agree": 1, "disagree": 0}, "mean_difference": 0.03, "mean_absolute_difference_as_percent_of_the_mean_size": 11.2, "mean_absolute_difference_in_changes_between_members_as_percent_of_their_mean_size": 11.2}, "RPBE against r²SCAN+rVV10": {"on_each_member's_sign": {"agree": 2, "disagree": 0}, "on_each_pair's_order": {"agree": 1, "disagree": 0}, "mean_difference": 0.02, "mean_absolute_difference_as_percent_of_the_mean_size": 6.7, "mean_absolute_difference_in_changes_between_members_as_percent_of_their_mean_size": 6.7}, "TASK against r²SCAN+rVV10": {"on_each_member's_sign": {"agree": 2, "disagree": 0}, "on_each_pair's_order": {"agree": 1, "disagree": 0}, "mean_difference": 0.045, "mean_absolute_difference_as_percent_of_the_mean_size": 19.1, "mean_absolute_difference_in_changes_between_members_as_percent_of_their_mean_size": 19.1}}}, {"quantity": "the top electrode's effective screening length, in Å", "methods_and_checks": ["Each is a shorted, periodic stack at 0 K, relaxed in r²SCAN+rVV10 in VASP from one domain, with interfaces that the learned potential PET-MAD proposed. The other methods are single points on that structure. The electrodes are strained onto the film, by amounts and in cells that can differ between members. An alloy is one ordered arrangement. A stack with an electrode of pure Fe, Co or Ni has collinear spin, and any other has no spin, even if it's magnetic. A barrier is the distance from the Fermi level to the film's band edge, extrapolated to its outermost cations along the straight line of the electrostatic potential at its middle's atoms, whose slope is the field. In a polar (001) fluorite that line is fitted with a tail from each face, which falls to 31% a plane, so its field is the one that the middle would have without the faces' distortions. The effective screening length is ε₀ times the barrier's change on switching, over the displacement field's. A cubic electrode on a perovskite starts from one registry in both polarities, and otherwise each polarity has its own lowest interfaces. A change in their bonding can outweigh the imperfect screening, and reverse the sign. The barriers' changes on switching also miss our mark. Eight are a mean of 0.7 eV (130%) from measured ones, which is worse than guessing no change. SrRuO₃'s screening length on BaTiO₃ is 2.1 and 3.4 times two measured ones. An electrode twice as thick moved two stacks' changes by 0.05 eV (14 and 10%). Faces of nearly the same energy can have very different barriers, and the search can miss a lower one. Between HfO₂, Hf₀.₅Zr₀.₅O₂ and ZrO₂ on one electrode, beyond the usual shift between those films, 30% of the barriers differed by over 0.25 eV (14% of their mean), and the worst by 2.5 eV, which can reverse the change on switching. So such a difference may come from the face that was found, and not from the film or electrode."], "members": [{"member": "BaTiO₃", "note": "Its cell has 15 Å², with an electrode strained by up to 0%.", "r²SCAN+rVV10": -0.047}, {"member": "PbTiO₃", "note": "Its cell has 15 Å², with an electrode strained by up to 2%.", "r²SCAN+rVV10": 0.02}]}, {"quantity": "the field along the polarisation, in MV/cm", "methods_and_checks": ["Each is a shorted, periodic stack at 0 K, relaxed in r²SCAN+rVV10 in VASP from one domain, with interfaces that the learned potential PET-MAD proposed. The other methods are single points on that structure. The electrodes are strained onto the film, by amounts and in cells that can differ between members. An alloy is one ordered arrangement. A stack with an electrode of pure Fe, Co or Ni has collinear spin, and any other has no spin, even if it's magnetic. A barrier is the distance from the Fermi level to the film's band edge, extrapolated to its outermost cations along the straight line of the electrostatic potential at its middle's atoms, whose slope is the field. In a polar (001) fluorite that line is fitted with a tail from each face, which falls to 31% a plane, so its field is the one that the middle would have without the faces' distortions. A cubic electrode on a perovskite starts from one registry in both polarities, and otherwise each polarity has its own lowest interfaces. A change in their bonding can outweigh the imperfect screening, and reverse the sign. The barriers' changes on switching also miss our mark. Eight are a mean of 0.7 eV (130%) from measured ones, which is worse than guessing no change. SrRuO₃'s screening length on BaTiO₃ is 2.1 and 3.4 times two measured ones. An electrode twice as thick moved two stacks' changes by 0.05 eV (14 and 10%). Faces of nearly the same energy can have very different barriers, and the search can miss a lower one. Between HfO₂, Hf₀.₅Zr₀.₅O₂ and ZrO₂ on one electrode, beyond the usual shift between those films, 30% of the barriers differed by over 0.25 eV (14% of their mean), and the worst by 2.5 eV, which can reverse the change on switching. So such a difference may come from the face that was found, and not from the film or electrode."], "members": [{"member": "BaTiO₃", "note": "Its cell has 15 Å², with an electrode strained by up to 0%.", "r²SCAN+rVV10": 1.4, "PBEsol": 1.27, "LDA": 1.13, "RPBE": 1.23, "TASK": 1.52}, {"member": "PbTiO₃", "note": "Its cell has 15 Å², with an electrode strained by up to 2%.", "r²SCAN+rVV10": -1.25, "PBEsol": -1.12, "LDA": -1.2, "RPBE": -1.23, "TASK": -1.63}], "agreement": {"margin": 0.3, "all methods": {"on_each_member's_sign": {"agree": 2, "disagree": 0}, "on_each_pair's_order": {"agree": 1, "disagree": 0}}, "PBEsol against r²SCAN+rVV10": {"on_each_member's_sign": {"agree": 2, "disagree": 0}, "on_each_pair's_order": {"agree": 1, "disagree": 0}, "mean_difference": 0.0, "mean_absolute_difference_as_percent_of_the_mean_size": 9.8, "mean_absolute_difference_in_changes_between_members_as_percent_of_their_mean_size": 9.8}, "LDA against r²SCAN+rVV10": {"on_each_member's_sign": {"agree": 2, "disagree": 0}, "on_each_pair's_order": {"agree": 1, "disagree": 0}, "mean_difference": -0.11, "mean_absolute_difference_as_percent_of_the_mean_size": 12.1, "mean_absolute_difference_in_changes_between_members_as_percent_of_their_mean_size": 12.1}, "RPBE against r²SCAN+rVV10": {"on_each_member's_sign": {"agree": 2, "disagree": 0}, "on_each_pair's_order": {"agree": 1, "disagree": 0}, "mean_difference": -0.075, "mean_absolute_difference_as_percent_of_the_mean_size": 7.2, "mean_absolute_difference_in_changes_between_members_as_percent_of_their_mean_size": 7.2}, "TASK against r²SCAN+rVV10": {"on_each_member's_sign": {"agree": 2, "disagree": 0}, "on_each_pair's_order": {"agree": 1, "disagree": 0}, "mean_difference": -0.13, "mean_absolute_difference_as_percent_of_the_mean_size": 18.9, "mean_absolute_difference_in_changes_between_members_as_percent_of_their_mean_size": 18.9}}}]}